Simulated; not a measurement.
{"formula": "MgRh2Ga", "space_group": "Fm-3m", "property": "orbital make-up of the electronic states", "method": {"name": "r²SCAN, with Löwdin's projections of the states", "program": "our DFT code", "known_error": "In our tests on 61 crystals, our DFT code and VASP agreed within 0.05 eV on a centre and 1 point on a share nine times in ten, but another choice of orbitals often changes a share by 10 to 60% of itself, and typically moves a centre by 0.1 eV, or by 0.3 for an early metal's d and 0.7 for a metal's p."}, "notes": ["Our DFT code projects the states on free atoms' orbitals, made orthogonal by Löwdin's method, and our own script averages over energy, so counts and shares are approximate.", "A shell's centre is the mean energy of the middle 80% of its filled states, over all its element's atoms, and its marks are the means around their 10% and 90% points. Its count includes its share of the bonds, so a formally empty shell has one too.", "Energies are from the Fermi level, and states are counted down to −12 eV, or −17 for Ga 4s and Ga 4p. A shell may have gaps between its marks, so its centre is a mean and needn't be a level. Weight in a distant band can pull a mark far out, and the centre too.", "Densities of states are of both spins, and are converged to about 5%, except beside narrow peaks and in dips. Those at the Fermi level are averaged over about 0.1 eV, so beside a steep edge they take in its tail.", "The rest of the states lies in shells that aren't named, such as most elements' outer s, or in no orbital, as between the atoms. Most metals' empty p shells aren't projected on, so their neighbours' counts and shares take in part of that weight."], "values": {"filled_shells": {"Rh 4d": {"electrons_per_atom": 8.6, "centre_eV": -2.24, "lower_mark_eV": -4.2, "upper_mark_eV": -0.9}, "Ga 4s": {"electrons_per_atom": 1.2, "centre_eV": -7.13, "lower_mark_eV": -8.5, "upper_mark_eV": -2.8}, "Ga 4p": {"electrons_per_atom": 2.4, "centre_eV": -3.53, "lower_mark_eV": -5.4, "upper_mark_eV": -1.0}}, "states_at_the_fermi_level_per_eV_per_atom": 0.28, "mean_states_per_eV_per_atom_in_ranges_from_the_fermi_level": {"−1.5 to 0 eV": 1.06, "−0.3 to 0 eV": 0.31, "0 to 0.3 eV": 0.25, "0 to 1.5 eV": 0.24}, "shares_at_the_fermi_level_percent": {"Rh 4d": 69, "Ga 4p": 16, "Ga 4s": 4, "the rest": 11}, "states_at_the_fermi_level_per_eV_per_atom_of_its_element": {"Rh 4d": 0.38, "Ga 4s": 0.04, "Ga 4p": 0.18}}, "structure": {"cell": {"a": 6.055}, "sites": [["Mg", "4a", 0, 0, 0], ["Rh", "8c", 0.25, 0.25, 0.25], ["Ga", "4b", 0.5, 0.5, 0.5]], "relaxed_in": "r²SCAN", "starting_structure": "a calculated one from the Open Quantum Materials Database"}, "ground_state": {"method": "r²SCAN", "program": "our DFT code", "energy_above_hull_meV_per_atom": 0, "magnetic_order": "none"}, "notes_on_the_results": {"notes": ["Within 1.5 eV of the Fermi level the density of states, per eV and atom and averaged over about 0.1 eV, is highest (1.89) at −1.30 eV. It stays above half of that from −2.28 to −0.68 eV, which reaches beyond those 1.5 eV. Within 1.5 eV of the Fermi level it is lowest (0.13) at +0.65 eV."]}, "run_times": {"this_property": ["Our DFT code, r²SCAN single point with density of states (4 atoms, 10×10×10 k-mesh, 19×19×19 k-mesh for the density of states): 11 s on 4 vCPUs (AMD EPYC)."]}}